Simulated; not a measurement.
{"formula": "In2SbAs", "space_group": "P-4m2", "property": "surface energy and work function", "of": {"face": "(1 0 0)", "terminations": ["InSb, with InAs at 2.23 Å beneath it as cut", "InAs, with InSb at 2.23 Å beneath it as cut"]}, "method": {"name": "r²SCAN+rVV10 on a slab", "program": "dft", "known_error": "In our r²SCAN tests, work functions were 0.2 eV too low on average and up to 0.7 (37 faces of 16 crystals), and five elements' mean surface energies within 21% of measurement; compounds' are untested."}, "notes": ["The surface stress is rough: in our test on one face of a metal, it went from 0.8 to 1.9 N/m with the mesh and the thickness.", "The cut breaks 3.6 In–As (2.67 Å) and 3.6 In–Sb (2.79 Å) bonds per nm², for the two new faces together.", "The slab's two sides differ, so its energy and stress are their means, and any pair of numbers is in the order of the terminations.", "The slab is bare and stoichiometric. A learned potential (PET-OMat) chose its cut and starting positions, from which r²SCAN+rVV10 relaxed it, with its middle held. A reconstruction may have been missed, and no other thickness was tried.", "The values leave out spin–orbit coupling."], "caution": "Some of these results are doubtful; see the notes after them.", "values": {"mean_surface_energy_J_per_m2": 0.59, "work_function_eV": null, "mean_tensile_surface_stress_averaged_over_directions_N_per_m": 0.4, "outer_atoms_move_out_from_slab_middle_A": [{"In": -0.61, "Sb": 0.35}, {"In": -0.42, "As": 0.17}]}, "structure": {"cell": {"a": 4.456, "c": 6.309}, "sites": [["In", "2g", 0, 0.5, 0.2669], ["Sb", "1a", 0, 0, 0], ["As", "1c", 0.5, 0.5, 0.5]], "relaxed_in": "r²SCAN+rVV10", "starting_structure": "an ordered model of a disordered alloy, made by putting other elements into a structure from the Materials Project or the Crystallography Open Database and relaxing it with the learned potential PET-OMat", "slab": {"atoms": 16, "thickness_A": 17.8, "surface_cell": {"a": 4.46, "b": 6.31, "gamma": 90.0}}}, "ground_state": {"method": "r²SCAN+rVV10", "program": "dft", "energy_above_hull_meV_per_atom": 23, "magnetic_order": "none"}, "notes_on_the_results": {"notes": ["The crystal has next to no gap, but the slab has one of 0.49 eV, and its Fermi level is taken at the middle of that. So its levels are unreliable, and aren't given as values.", "The remaining notes are on the crystal's structure and ground state.", "Another structure of this formula, one from Alexandria in space group I-42d, lies 13 meV per atom below the crystal.", "The ground state's bands, in r²SCAN+rVV10, touch or overlap only slightly, and that functional can close a real gap."]}, "run_times": {"this_property": ["The learned potential PET-OMat, first guess at the structure, which DFT may not use (4 atoms): 9 s on 4 vCPUs (Intel Xeon).", "The learned potential PET-OMat, screening and relaxations of candidate slabs, 3 runs (at most 112 atoms): from 27 s (1 face) to 4.2 min (12 faces) on 16 vCPUs (AMD EPYC), summing to 5.4 min.", "r²SCAN+rVV10 relaxation in a fixed cell, 4 runs (cell with vacuum): from 18 s (16 atoms, 36 k-points, 5 steps) to 61 s (28 atoms, 30 k-points, 5 steps) on 16 vCPUs (AMD EPYC), summing to 2.6 min.", "r²SCAN+rVV10 single point, 6 runs: from 12 s (8 atoms, 891 k-points) to 54 s (28 atoms, 63 k-points, cell with vacuum) on 16 vCPUs (AMD EPYC), summing to 3.0 min.", "r²SCAN+rVV10 single point, 2 runs (4 atoms): 30 s (1,755 k-points) and 2.3 min (1,890 k-points) on 4 vCPUs.", "r²SCAN+rVV10 single point with band energies, 3 runs (cell with vacuum): from 21 s (16 atoms, 81 k-points, bands at 13 k-points) to 85 s (16 atoms, 117 k-points, bands at 26 k-points) on 16 vCPUs, summing to 2.9 min.", "Together these used 3.9 vCPU-hours.", "These runs were for 4 cuts of its faces together."]}}